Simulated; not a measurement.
{"formula": "Ti2NbV", "space_group": "F-43m", "property": "optical response and colour of a metal", "method": {"name": "r²SCAN", "program": "dft", "known_error": "In our tests on 21 metals, its reflectance near 633 nm missed the measured one by 4 percentage points in the median, but by 19 to 28 in copper, TiN and AuAl₂, and in an earlier test by 38 in VN."}, "notes": ["The spectrum is that of independent particles, without local fields or spin–orbit coupling. The free electrons' damping isn't calculated, but taken as 0.1 eV. The transitions between bands are smeared by 0.1 eV, and their lifetimes, which would smooth peaks and dips, are left out.", "A reflectance is a flat surface's at normal incidence, and the colour is that of its mirror reflection in daylight. They and ε are means over polarisations. The film is free-standing and has that mean ε, and the sunlight is AM1.5G. The sphere is far smaller than the wavelength, and a value for a range is a mean over photon energy. The dip is the lowest clear local minimum from 390 to 750 nm, and its place is only rough.", "These are the figures of the magnetic order that is given, and can change much with that order. The plasma energy and colour can be far off if the moments are false.", "The lowest plasmon is taken as the first energy at which ε₁ rises through zero with an ε₂ under 2, or under 5 if that zero is sharp. The strongest peak of energy loss can lie far higher. Over 8 eV ε₁ often grazes zero, so the plasmon can be many eV wide, and another zero could have counted. Its energy hasn't been tested against measurement.", "The remaining notes are on the crystal's structure and ground state.", "r²SCAN can give a metal moments that are too large, or that the real one lacks, and can choose the wrong order."], "values": {"unscreened_plasma_energy_of_free_electrons_eV": 3.85, "lowest_plasmon_eV": 9.51, "interband_onset_eV": null, "reflectance_percent": {"450 nm": 49, "550 nm": 47, "633 nm": 49, "650 nm": 50}, "permittivity_at_633_nm": {"ε1": 2.5, "ε2": 17}, "dip_in_reflectance": {"wavelength_nm": 560, "reflectance_percent": 47}, "interband_ε2": {"0.5 eV": 58, "0.75 eV": 40, "1 eV": 39, "1.25 eV": 34, "1.5 eV": 22, "2 eV": 17, "3 eV": 17, "5 eV": 9.0}, "colour_CIELAB": {"L*": 75, "a*": 1, "b*": -1, "C*": 1}, "sunlight_absorbed_by_an_opaque_piece_percent": 44, "daylight_through_a_10_nm_film_percent": 25, "absorption_of_a_small_sphere_in_water_um2_per_um3": {"400 to 700 nm": 12, "700 to 1350 nm": 5.4}, "mean_interband_ε2_from_800_to_2500_nm": 37}, "structure": {"cell": {"a": 6.488}, "sites": [["Ti", "4a", 0, 0, 0], ["Ti", "4c", 0.25, 0.25, 0.25], ["Nb", "4b", 0.5, 0.5, 0.5], ["V", "4d", 0.75, 0.75, 0.75]], "relaxed_in": "r²SCAN", "starting_structure": "a calculated one from the Open Quantum Materials Database"}, "ground_state": {"method": "r²SCAN", "program": "dft", "energy_above_hull_meV_per_atom": 26, "magnetic_order": "ferrimagnetic"}, "notes_on_the_results": {"notes": ["The mean ε₁ first rises through zero at 0.90 eV, but with an ε₂ of 39 that is too damped to count as a plasmon. The lowest zero that is sharp, or has little loss, is the plasmon at 9.51 eV.", "Up to 8 eV, the mean ε₂ of the transitions between bands has local peaks of 23 at 4.0 eV and 4.2 at 7.1 eV. It is already over 1 at 0.3 eV, the lowest energy that is looked at, so no onset is given. A clear window, in which it stays under 1 just above the plasmon, is looked for only where the plasmon lies under 5 eV.", "The absorption of a small sphere of it in water has no strong, clear peak between 0.5 and 5 eV, but rises to 40 μm² per μm³ by 5 eV. The sphere's plasmon needs ε₁ near −3.5 and a small ε₂."]}, "run_times": {"this_property": ["r²SCAN single point with independent-particle optics (4 atoms, 15×15×15 k-mesh, 69 bands, k·p interpolation between the k-points, spin-polarised): 71 s on 4 vCPUs (AMD EPYC)."]}}